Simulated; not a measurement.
{"formula": "VWSe2S2", "space_group": "P-6m2", "property": "infrared spectrum", "method": {"name": "r²SCAN+U+rVV10 (U = 1 eV on V and 3 eV on W), from the harmonic vibrations at Γ and the Born charges, with those charges from Berry phases, and with the electronic permittivity in HSE06", "program": "dft", "known_error": "In our tests of r²SCAN on 200 measured infrared and Raman lines of 41 crystals, half of the frequencies were within 1.6% and nine in ten within 7%, soft ones worst, but no intensity was compared with a measurement; none of those tests was on a magnet or was in r²SCAN+U+rVV10."}, "notes": ["By symmetry, the optical modes are 2A1′ + 2E″, seen in Raman spectra alone; 3A2″, seen in infrared spectra alone; and 3E′, seen in both Raman and infrared spectra.", "Only a few kinds of bond are examined in naming a mode's motion, so it may also stretch others.", "The lines are at their harmonic, transverse frequencies. Stability away from Γ wasn't calculated. Intensities are areas, averaged over directions and for a mole of the formula as it's written. A relative one has the largest as 100, and is null where symmetry forbids the line. Brackets give the direction of the field that is absorbed. Only the main shares of the kinetic energy are given.", "The values leave out spin–orbit coupling.", "The remaining notes are on the crystal's structure and ground state.", "r²SCAN+rVV10 can choose the wrong magnetic order, or give one to a crystal that really has none."], "caution": "The crystal's structure or ground state is in some doubt; see the notes after the results.", "structure": {"cell": {"a": 3.238, "c": 12.707}, "sites": [["V", "1a", 0, 0, 0], ["W", "1d", "1/3", "2/3", 0.5], ["Se", "2h", "1/3", "2/3", 0.1265], ["S", "2g", 0, 0, 0.3788]], "relaxed_in": "r²SCAN+rVV10", "starting_structure": "a calculated one, made by putting other elements into a structure from the Materials Project or the Crystallography Open Database and relaxing it with the learned potential PET-OMat"}, "values": {"infrared_active_lines": 6, "strongest_line_cm-1": 338, "its_intensity_km_per_mol": 8.47, "total_intensity_km_per_mol": 16.4, "highest_polar_longitudinal_frequency_cm-1": 428, "lines": [{"frequency_cm-1": 24, "symmetry": "E′ (⊥ c)", "relative_intensity": 0, "raman_active": true, "kinetic_energy": "Se 41%, W 34%"}, {"frequency_cm-1": 45, "symmetry": "A2″ (∥ c)", "relative_intensity": 0, "raman_active": false, "kinetic_energy": "Se 41%, W 34%"}, {"frequency_cm-1": 134, "symmetry": "E″", "relative_intensity": null, "raman_active": true, "kinetic_energy": "Se 100%"}, {"frequency_cm-1": 229, "symmetry": "A1′", "relative_intensity": null, "raman_active": true, "kinetic_energy": "Se 100%"}, {"frequency_cm-1": 279, "symmetry": "E′ (⊥ c)", "relative_intensity": 47, "raman_active": true, "kinetic_energy": "V 76%, Se 24%", "motion": "stretches V–Se"}, {"frequency_cm-1": 285, "symmetry": "E″", "relative_intensity": null, "raman_active": true, "kinetic_energy": "S 100%", "motion": "stretches W–S"}, {"frequency_cm-1": 338, "symmetry": "E′ (⊥ c)", "relative_intensity": 100, "raman_active": true, "kinetic_energy": "S 74%, W 26%", "motion": "stretches W–S"}, {"frequency_cm-1": 376, "symmetry": "A2″ (∥ c)", "relative_intensity": 8, "raman_active": false, "kinetic_energy": "V 75%, Se 25%", "motion": "stretches V–Se"}, {"frequency_cm-1": 419, "symmetry": "A1′", "relative_intensity": null, "raman_active": true, "kinetic_energy": "S 100%", "motion": "stretches W–S"}, {"frequency_cm-1": 427, "symmetry": "A2″ (∥ c)", "relative_intensity": 38, "raman_active": false, "kinetic_energy": "S 75%, W 25%", "motion": "stretches W–S"}]}, "ground_state": {"method": "r²SCAN+rVV10", "program": "dft", "energy_above_hull_meV_per_atom": 21, "magnetic_order": "ferromagnetic", "kind_of_order_is_decided_in_this_method": false}, "notes_on_the_results": {"notes": ["In r²SCAN+rVV10 the gap is under 0.3 eV, so the crystal was relaxed again in r²SCAN+U+rVV10, with a U of 1 eV on V and 3 eV on W. These results are for that crystal, and the structure that is given is the one from which it began. The new cell is 0.4% larger, and its gap on the k-mesh is 0.44 eV. In our tests HSE06's electronic permittivity was 5% below the measured one in MnO, and 7 to 25% below PBEsol+U's in four oxides.", "The Born charges, as means over directions and each element's atoms, are 0.24 for V, −0.44 for W, −0.12 for Se and 0.22 for S.", "The remaining notes are on the crystal's structure and ground state.", "The magnetic order is undecided, since the lowest states are too close to rank with confidence.", "The V ions lie on a symmetry axis and, by a rough count from the net moment, may have their d level partly filled, and no run started from a Jahn–Teller distortion that alternates from ion to ion. So r²SCAN+rVV10 could have missed a gap that needs such a distortion, or an order of the orbitals or charges.", "Calculated moments can open a gap as narrow as this crystal's in one that is really a metal, as r²SCAN's do in TaSe₂, though a real gap may also be wider."]}, "run_times": {"this_property": ["r²SCAN+U+rVV10 single point, 6 runs (6 atoms, spin-polarised): from 5 s (98 k-points) to 16 s (576 k-points) on 4 vCPUs, summing to 52 s.", "r²SCAN+U+rVV10 relaxation, 2 runs (6 atoms, spin-polarised): 19 s (243 k-points, 7 steps) and 37 s (432 k-points, 4 steps) on 4 vCPUs (AMD EPYC).", "r²SCAN+U+rVV10 search for the lowest filling of the orbitals (6 atoms, 50 k-points, spin-polarised, light settings): 7 s on 4 vCPUs (AMD EPYC).", "r²SCAN+U+rVV10 single point with band energies, 2 runs (6 atoms, 432 k-points, spin-polarised): 15 s (bands at 14 k-points) and 49 s (bands at 125 k-points) on 4 vCPUs.", "r²SCAN+U+rVV10 finite-difference Γ-point phonons with their ground state (6 atoms, 432 k-points, spin-polarised): 17 min on 4 vCPUs (Intel Xeon Platinum 8488C).", "r²SCAN+U+rVV10 single point with Berry-phase polarisation, 9 runs (6 atoms, 432 k-points, spin-polarised): 44 s to 10 min each on 4 vCPUs, summing to 28 min.", "HSE06 single point (6 atoms, 98 k-points, spin-polarised): 1.8 min on 16 vCPUs (AMD EPYC).", "HSE06 DFPT permittivity and Born charges with their ground state (6 atoms, 98 k-points, 576-point k-mesh for the field's response in a reduced basis, 2,904-point k-mesh for the sum of the electric susceptibility, 16-point k-mesh for the exact exchange in that response, spin-polarised): 13 min on 32 vCPUs (AMD EPYC).", "Together these used 11 vCPU-hours."]}}